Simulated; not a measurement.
{"formula": "Zn3GeF8", "space_group": "Cm", "property": "surface energy and band edges", "of": {"face": "(1 1 1)", "terminations": ["F (out of GeF), with F at 0.64 Å, Zn (out of ZnF) at 0.75 Å and Zn at 1.39 Å beneath it as cut", "F (out of ZnF), with F at 0.33 Å, Ge (out of GeF) at 0.76 Å and Zn at 1.47 Å beneath it as cut"]}, "method": {"name": "r²SCAN on a slab", "program": "dft"}, "notes": ["The cut isn't flat, but goes round some atoms.", "The cut breaks 7.0 Zn–F (1.97 to 2.11 Å) and 1.7 Ge–F (2.11 Å) bonds per nm², for the two new faces together.", "The slab's two sides differ, so its energy and stress are their means, and any pair of numbers is in the order of the terminations.", "The slab is bare and stoichiometric. A learned potential (PET-OMat) chose its cut.", "The remaining notes are on the crystal's structure and ground state.", "The gap of a halide in r²SCAN is typically 25 to 35% too narrow, by our tests."], "caution": "Some of these results are doubtful; see the notes after them.", "structure": {"cell": {"a": 11.859, "b": 4.043, "c": 8.553, "beta": 116.78}, "sites": [["Zn", "2a", 0, 0, 0], ["Zn", "2a", 0.0907, 0, 0.4676], ["Zn", "2a", 0.2743, 0, 0.9261], ["Ge", "2a", 0.3608, 0, 0.4214], ["F", "2a", 0.0947, 0, 0.87], ["F", "2a", 0.1039, 0, 0.2546], ["F", "2a", 0.2372, 0, 0.6773], ["F", "2a", 0.3198, 0, 0.1887], ["F", "2a", 0.4666, 0, 0.9897], ["F", "2a", 0.5437, 0, 0.4758], ["F", "2a", 0.8172, 0, 0.9472], ["F", "2a", 0.9073, 0, 0.4063]], "relaxed_in": "r²SCAN", "starting_structure": "a calculated one from the Alexandria database", "slab": {"atoms": 72, "thickness_A": 19.1, "surface_cell": {"a": 6.26, "b": 9.46, "gamma": 75.7}}}, "values": {"mean_surface_energy_J_per_m2": null, "ionisation_energy_eV": null, "electron_affinity_eV": null}, "ground_state": {"method": "r²SCAN", "program": "dft", "energy_above_hull_meV_per_atom": 109, "magnetic_order": "none"}, "notes_on_the_results": {"notes": ["As cut, the slab has an electric field inside, from a polar cut or from charge that passes between its sides, and it wasn't relaxed. Another termination of this face needn't have one. Such a field tilts a slab's levels, and makes its energy depend on its thickness. So its figures are unreliable, and none is given as a value."], "on_the_method": {"known_error": "None applies, since it gives no value."}}, "run_times": {"this_property": ["The learned potential PET-OMat, first guess at the structure, which DFT may not use (12 atoms): 10 s on 4 vCPUs (AMD EPYC).", "The learned potential PET-OMat, screening and relaxations of candidate slabs, 5 runs (at most 128 atoms): from 78 s (1 face) to 6.0 min (13 faces) on 16 vCPUs (AMD EPYC), summing to 17 min.", "r²SCAN relaxation in a fixed cell, 2 runs (4 k-points, cell with vacuum): 31 s (72 atoms, 6 steps) and 50 s (108 atoms, 9 steps) on 16 vCPUs.", "r²SCAN single point, 16 runs: from 15 s (72 atoms, 4 k-points, cell with vacuum) to 7.0 min (72 atoms, 54 k-points, cell with vacuum) on 16 vCPUs, summing to 29 min.", "r²SCAN single point, 6 runs: from 17 s (12 atoms, 72 k-points) to 62 s (24 atoms, 54 k-points) on 4 vCPUs (Intel Xeon), summing to 3.0 min.", "r²SCAN single point with band energies (108 atoms, 6 k-points, bands at 17 k-points, cell with vacuum): 2.2 min on 16 vCPUs (Intel Xeon).", "r²SCAN single point with band energies, 2 runs (12 atoms, bands at 1 k-point): 10 s (45 k-points) and 12 s (30 k-points) on 4 vCPUs (Intel Xeon).", "HSE06 single point with band energies (12 atoms, 30 k-points, bands at 5 k-points): 10 s on 16 vCPUs (AMD EPYC).", "HSE06 single point (72 atoms, 4 k-points, cell with vacuum): 4.3 min on 16 vCPUs (Intel Xeon).", "Together these used 15 vCPU-hours.", "These runs were for 7 cuts of its faces together."]}}